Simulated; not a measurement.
{"formula": "ZrTi2Rh3", "space_group": "P4/mmm", "property": "magnetic ground state among collinear orders", "method": {"name": "r²SCAN", "program": "dft", "known_error": "On metals with no moment on V to Ni or in an f shell in our tests, it told rightly whether a magnet has a net moment or is an antiferromagnet in 4 of 7, gave moments to 7 of 18 that have no magnetic order, and made weak magnets' moments several times too large. Its competing phases and elements may have used any of our builds. Put on one zero, their energies agreed within 0.13 meV per atom in nine of ten, but about one magnetic run in fifty ended in another state."}, "notes": ["The moments are spins alone, and a site's is that within a sphere whose radius is about 0.4 of its atom's shortest bond."], "caution": "Some of these results are doubtful; see the notes after them.", "values": {"magnetic_order": "ferromagnetic", "kind_of_order_is_decided_in_this_method": false, "net_moment_μB_per_formula_unit": 0.17, "magnetisation_T": 0.022, "site_moments_μB": {"Zr": 0.13}, "spin_polarisation_at_fermi_level_percent": -4, "list_of_orders": [{"order": "parallel spins", "energy_meV_per_magnetic_atom": -4.3}, {"order": "spins opposed in all of the Zr–Zr pairs at 10.23 Å", "energy_meV_per_magnetic_atom": -2.6}, {"order": "no moments", "energy_meV_per_magnetic_atom": 0}]}, "structure": {"cell": {"a": 3.035, "c": 10.214}, "sites": [["Zr", "1a", 0, 0, 0], ["Ti", "2g", 0, 0, 0.3412], ["Rh", "1d", 0.5, 0.5, 0.5], ["Rh", "2h", 0.5, 0.5, 0.2006]], "relaxed_in": "r²SCAN", "starting_structure": "a calculated one from the Alexandria database"}, "ground_state": {"method": "r²SCAN", "program": "dft", "energy_above_hull_meV_per_atom": 28}, "notes_on_the_results": {"notes": ["By their coarse meshes of k-points, the list's energies can be several meV off.", "The polarisation is averaged over about 0.1 eV, and is negative since it favours the minority spin.", "The magnetic order is undecided, since the lowest states are too close to rank with confidence. The values are for one of them. DFT often gives a metal weak moments that the real one lacks, so this one's may not be real.", "No state is clearly lower than this one, of those found from nine collinear starts. The list's distances and energies, per Zr, are from rougher runs with fewer k-points, on the structure relaxed from parallel spins. With the two compared states relaxed and with the full k-points, the best other state lies 0.2 meV per Zr lower. That is so slight that parallel spins are shown by convention."]}}